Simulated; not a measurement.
{"formula": "Sc5TiAu4", "space_group": "P4/mmm", "property": "magnetic moments under pressure", "method": {"name": "r²SCAN, from cells of slightly less and more volume with the shape and atoms relaxed, at 0 K", "program": "dft", "known_error": "In our tests of r²SCAN on three strongly magnetic metals, the net moment's fall with pressure was within 12% of the measured one in two of them, but three times too small in YFe₂, and in 29 crystals whose d ln m/d ln V was 1 or more, another meta-GGA found no magnetic order in half, and typically differed by a factor of two in the rest."}, "notes": ["The values leave out spin–orbit coupling.", "The remaining notes are on the crystal's structure and ground state.", "r²SCAN can give a metal moments that are too large, or that the real one lacks, and can choose the wrong order."], "structure": {"cell": {"a": 3.357, "c": 17.533}, "sites": [["Sc", "1a", 0, 0, 0], ["Sc", "2g", 0, 0, 0.1952], ["Sc", "2g", 0, 0, 0.3907], ["Ti", "1d", 0.5, 0.5, 0.5], ["Au", "2h", 0.5, 0.5, 0.0981], ["Au", "2h", 0.5, 0.5, 0.2941]], "relaxed_in": "r²SCAN", "starting_structure": "a guess, made by putting other elements into a known structure and scaling its cell"}, "values": {"log_moment_slope_with_log_volume": 1.06, "hydrostatic_bulk_modulus_GPa": 101}, "ground_state": {"method": "r²SCAN", "program": "dft", "energy_above_hull_meV_per_atom": 76, "magnetic_order": "antiferromagnetic"}, "notes_on_the_results": {"notes": ["With 2% less and more volume (steps of 0.02 in ln V), and the shape and atoms relaxed, in the same magnetic order, the pressure changes by +2.11 and −1.93 GPa, which is a bulk modulus of 101 GPa. Each 1% of volume changes a by 0.29% and c by 0.43%.", "The integral of the spin density's size, which is 0.23 μB per atom, changes by −2.10% when squeezed and by +2.14% when stretched, so d ln m/d ln V is 1.06."]}, "run_times": {"this_property": ["r²SCAN relaxation in a fixed cell, 7 runs (40 atoms, 121 k-points, spin-polarised): from 93 s (2 steps) to 2.7 min (3 steps) on 16 vCPUs, summing to 15 min."]}}